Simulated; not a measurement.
{"formula": "TlGeBr2Cl", "space_group": "Cm", "property": "Bader charges", "method": {"name": "r²SCAN+rVV10, with Bader's analysis of the density", "program": "our DFT code", "known_error": "In our tests on over 100 crystals, our DFT code's and VASP's mean charges of an element differed by 0.01 e in the median, and by about 0.3 e at most, in perchlorates, where our DFT code's match a calculation with all the electrons."}, "notes": ["A Bader charge is not an oxidation state: in a salt it's usually smaller, and in an alloy it also counts how the atoms share the space.", "Our own script averages the atoms' charges, and gives any maximum of the density on a bond between two like atoms of a non-metal or metalloid to those atoms.", "The values leave out spin–orbit coupling.", "The remaining notes are on the crystal's structure and ground state.", "Without spin–orbit coupling, the gap in r²SCAN+rVV10 of a halide of Tl or Pb is typically about 10% too narrow."], "caution": "The crystal's structure or ground state is in some doubt; see the notes after the results.", "values": {"mean_charges_e": {"Tl": 0.76, "Ge": 1.04, "Br": -0.58, "Cl": -0.65}, "mean_basin_volumes_Å3": {"Tl": 36.7, "Ge": 17.0, "Br": 37.4, "Cl": 31.6}}, "structure": {"cell": {"a": 8.033, "b": 7.645, "c": 5.286, "beta": 95.76}, "sites": [["Tl", "2a", 0, 0, 0], ["Ge", "2a", 0.4409, 0, 0.5374], ["Br", "4b", 0.1598, 0.253, 0.571], ["Cl", "2a", 0.4026, 0, 0.0921]], "relaxed_in": "r²SCAN+rVV10", "starting_structure": "a calculated one, made by putting other elements into a structure from the Materials Project or the Crystallography Open Database and relaxing it with the learned potential PET-OMat"}, "ground_state": {"method": "r²SCAN+rVV10", "program": "our DFT code", "energy_above_hull_meV_per_atom": 46, "magnetic_order": "none"}, "notes_on_the_results": {"notes": ["The remaining notes are on the crystal's structure and ground state.", "The crystal's relaxation moved far from the starting structure."]}, "run_times": {"this_property": ["Our DFT code, r²SCAN+rVV10 single point with Bader charges (5 atoms, 250 k-points): 29 s on 4 vCPUs (Intel Xeon)."]}}